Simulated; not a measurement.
{"material": "amorphous Ge₀.₈Sc₀.₂O₁.₉ on GaN", "family": "amorphous insulators on GaN and silicon carbide", "design": {"channel": "GaN", "host": "Ge", "guest": "Sc", "share": 0.2, "nitrogen": 0}, "what": "one periodic stack of amorphous Ge₀.₈Sc₀.₂O₁.₉ and GaN(0001), with two interfaces", "formula": "Ga120Sc8Ge32H18N120O85", "method": "Quenched from the melt with the learned potential PET-MAD, and partly relaxed in r²SCAN with the channel's inner planes held. The barriers use this stack's line-up, HSE06 edges for the channel, and dielectric-dependent PBE0 edges for the vibrating glass. The channel is two mirrored halves, whose backs are capped with hydrogen and face each other across a gap.", "check_against_measurements": {"summary": "Barriers for holes were compared with 18 photoemission values from three groups, mostly of simple oxides on GaN. A change of insulator within one group's values was 0.63 eV off, against 1.03 eV for predicting no change, but among the metal oxides alone it was hardly better than predicting no change. Barriers for electrons failed the same check (1.6 eV off, no better than no change), and oxynitrides, the interface's own dipole and the other properties are unchecked.", "properties": {"barrier for holes": {"bar": "missed, with an error in a change of 0.63 eV, where 0.5 was allowed and predicting no change gives 1.03", "least_change_taken_as_resolved": "0.65 eV"}}, "failed": {"barrier for electrons": "an error in a change of 1.63 eV, against a bar of 0.50 and 1.60 for predicting no change"}}, "known_limit": "Against 12 measured cases on GaN and SiC, ten of this method's conduction edges were within about 0.8 eV, as often high as low. MgO's was about 3 eV too low, and that of an oxide of Al and Ti 1.5 eV too high. So a change in the barrier for electrons between insulators was no better than predicting none.", "caveats": ["By our own rule, a cell is partly crystallised if its cations' strongest Bragg peak is over half a perfect crystal's. Glassy ones have 0.15 to 0.4 of it, and some lie between.", "The hybrid's gaps of these glasses can miss those of real films by about 2 eV either way. Silica's is 9.9 eV against a measured 8.9 (Afanas'ev and Stesmans, 2000), and MgO's barriers on GaN are 2.3 eV for holes and 0.1 for electrons, against a measured 1.2 and 2.8 (Supardan and colleagues, 2019)."], "quench_ps": 13.8, "partly_crystallised": false, "strongest_bragg_peak_of_the_cations": 0.28, "barriers_ev": {"electrons": 1.148, "holes": 1.981}, "r2scan_gap_at_one_k_point_ev": 2.396, "largest_force_left_ev_angstrom": 0.098, "structure_from_learned_potential": {"lattice_angstrom": [[9.567, 5.524, 0.0], [-9.567, 5.524, 0.0], [0.0, 0.0, 47.75]], "sites_fractional": [["Ga", 0.0019, 0.4935, 0.5901], ["Ga", 0.1692, 0.834, 0.5817], ["Ga", 0.9982, 0.0002, 0.5875], ["Ga", 0.167, 0.3303, 0.5866], ["Ga", 0.3393, 0.666, 0.5896], ["Ga", 0.3315, 0.167, 0.5897], ["Ga", 0.5044, 0.5027, 0.5882], ["Ga", 0.6688, 0.8338, 0.5861], ["Ga", 0.4974, 0.9956, 0.5871], ["Ga", 0.6687, 0.3263, 0.5907], ["Ga", 0.8369, 0.6648, 0.5866], ["Ga", 0.8248, 0.166, 0.5871], ["N", 0.1692, 0.6649, 0.576], ["N", 0.3321, 0.0027, 0.5737], ["N", 0.1664, 0.165, 0.5738], ["N", 0.3343, 0.4973, 0.5747], ["N", 0.4986, 0.8304, 0.5734], ["N", 0.5, 0.3321, 0.5758], ["N", 0.6708, 0.6669, 0.5732], ["N", 0.8339, 0.0034, 0.5741], ["N", 0.6569, 0.1613, 0.5725], ["N", 0.8368, 0.4942, 0.5752], ["N", 0.0012, 0.8337, 0.574], ["N", 0.9996, 0.3294, 0.5744], ["Ga", 0.1671, 0.6645, 0.5335], ["Ga", 0.3349, 0.0025, 0.5328], ["Ga", 0.1674, 0.1667, 0.5334], ["Ga", 0.334, 0.4997, 0.5337], ["Ga", 0.4995, 0.833, 0.5332], ["Ga", 0.5004, 0.3331, 0.5346], ["Ga", 0.6667, 0.6663, 0.5329], ["Ga", 0.8333, 0.001, 0.5333], ["Ga", 0.6651, 0.1666, 0.5328], ["Ga", 0.8333, 0.4976, 0.5342], ["Ga", 0.9988, 0.8334, 0.5326], ["Ga", 0.9997, 0.3327, 0.5335], ["N", 0.0, 0.5, 0.5198], ["N", 0.1667, 0.8333, 0.5198], ["N", 0.0, 0.0, 0.5198], ["N", 0.1667, 0.3333, 0.5198], ["N", 0.3333, 0.6667, 0.5198], ["N", 0.3333, 0.1667, 0.5198], ["N", 0.5, 0.5, 0.5198], ["N", 0.6667, 0.8333, 0.5198], ["N", 0.5, 0.0, 0.5198], ["N", 0.6667, 0.3333, 0.5198], ["N", 0.8333, 0.6667, 0.5198], ["N", 0.8333, 0.1667, 0.5198], ["Ga", 0.0, 0.5, 0.4788], ["Ga", 0.1667, 0.8333, 0.4788], ["Ga", 0.0, 0.0, 0.4788], ["Ga", 0.1667, 0.3333, 0.4788], ["Ga", 0.3333, 0.6667, 0.4788], ["Ga", 0.3333, 0.1667, 0.4788], ["Ga", 0.5, 0.5, 0.4788], ["Ga", 0.6667, 0.8333, 0.4788], ["Ga", 0.5, 0.0, 0.4788], ["Ga", 0.6667, 0.3333, 0.4788], ["Ga", 0.8333, 0.6667, 0.4788], ["Ga", 0.8333, 0.1667, 0.4788], ["N", 0.1667, 0.6667, 0.4654], ["N", 0.3333, 1.0, 0.4654], ["N", 0.1667, 0.1667, 0.4654], ["N", 0.3333, 0.5, 0.4654], ["N", 0.5, 0.8333, 0.4654], ["N", 0.5, 0.3333, 0.4654], ["N", 0.6667, 0.6667, 0.4654], ["N", 0.8333, 1.0, 0.4654], ["N", 0.6667, 0.1667, 0.4654], ["N", 0.8333, 0.5, 0.4654], ["N", 0.0, 0.8333, 0.4654], ["N", 1.0, 0.3333, 0.4654], ["Ga", 0.1667, 0.6667, 0.4244], ["Ga", 0.3333, 1.0, 0.4244], ["Ga", 0.1667, 0.1667, 0.4244], ["Ga", 0.3333, 0.5, 0.4244], ["Ga", 0.5, 0.8333, 0.4244], ["Ga", 0.5, 0.3333, 0.4244], ["Ga", 0.6667, 0.6667, 0.4244], ["Ga", 0.8333, 1.0, 0.4244], ["Ga", 0.6667, 0.1667, 0.4244], ["Ga", 0.8333, 0.5, 0.4244], ["Ga", 0.0, 0.8333, 0.4244], ["Ga", 1.0, 0.3333, 0.4244], ["N", 0.0, 0.5, 0.411], ["N", 0.1667, 0.8333, 0.411], ["N", 0.0, 0.0, 0.411], ["N", 0.1667, 0.3333, 0.411], ["N", 0.3333, 0.6667, 0.411], ["N", 0.3333, 0.1667, 0.411], ["N", 0.5, 0.5, 0.411], ["N", 0.6667, 0.8333, 0.411], ["N", 0.5, 0.0, 0.411], ["N", 0.6667, 0.3333, 0.411], ["N", 0.8333, 0.6667, 0.411], ["N", 0.8333, 0.1667, 0.411], ["Ga", 0.0, 0.5, 0.37], ["Ga", 0.1667, 0.8333, 0.37], ["Ga", 0.0, 0.0, 0.37], ["Ga", 0.1667, 0.3333, 0.37], ["Ga", 0.3333, 0.6667, 0.37], ["Ga", 0.3333, 0.1667, 0.37], ["Ga", 0.5, 0.5, 0.37], ["Ga", 0.6667, 0.8333, 0.37], ["Ga", 0.5, 0.0, 0.37], ["Ga", 0.6667, 0.3333, 0.37], ["Ga", 0.8333, 0.6667, 0.37], ["Ga", 0.8333, 0.1667, 0.37], ["N", 0.1667, 0.6667, 0.3566], ["N", 0.3333, 1.0, 0.3566], ["N", 0.1667, 0.1667, 0.3566], ["N", 0.3333, 0.5, 0.3566], ["N", 0.5, 0.8333, 0.3566], ["N", 0.5, 0.3333, 0.3566], ["N", 0.6667, 0.6667, 0.3566], ["N", 0.8333, 1.0, 0.3566], ["N", 0.6667, 0.1667, 0.3566], ["N", 0.8333, 0.5, 0.3566], ["N", 0.0, 0.8333, 0.3566], ["N", 1.0, 0.3333, 0.3566], ["H", 0.3333, 1.0, 0.3353], ["H", 0.1667, 0.1667, 0.3353], ["H", 0.3333, 0.5, 0.3353], ["H", 0.5, 0.8333, 0.3353], ["H", 0.6667, 0.6667, 0.3353], ["H", 0.6667, 0.1667, 0.3353], ["H", 0.8333, 0.5, 0.3353], ["H", 0.0, 0.8333, 0.3353], ["H", 1.0, 0.3333, 0.3353], ["Ga", 0.9992, 0.4987, 0.0041], ["Ga", 0.1708, 0.8292, 0.9977], ["Ga", 0.004, 0.9984, 0.0017], ["Ga", 0.164, 0.3324, 0.0008], ["Ga", 0.3368, 0.6651, 0.0031], ["Ga", 0.3334, 0.1711, 0.9989], ["Ga", 0.5007, 0.4998, 0.9984], ["Ga", 0.6705, 0.8375, 0.0011], ["Ga", 0.5038, 0.0032, 0.9996], ["Ga", 0.6664, 0.333, 0.001], ["Ga", 0.8367, 0.6638, 0.9978], ["Ga", 0.8356, 0.1691, 0.0001], ["N", 0.1696, 0.6662, 0.0143], ["N", 0.3341, 0.0021, 0.0114], ["N", 0.1673, 0.1674, 0.014], ["N", 0.3352, 0.4969, 0.014], ["N", 0.5034, 0.836, 0.0141], ["N", 0.4999, 0.3354, 0.0133], ["N", 0.6684, 0.6667, 0.0114], ["N", 0.8356, 0.0013, 0.0141], ["N", 0.6697, 0.1677, 0.0139], ["N", 0.8323, 0.5006, 0.015], ["N", 0.0041, 0.829, 0.0124], ["N", 0.0006, 0.3316, 0.0148], ["Ga", 0.1672, 0.6675, 0.0549], ["Ga", 0.3332, 0.0004, 0.0533], ["Ga", 0.1672, 0.1669, 0.0545], ["Ga", 0.3339, 0.4989, 0.0546], ["Ga", 0.5012, 0.8346, 0.0547], ["Ga", 0.4998, 0.3337, 0.054], ["Ga", 0.667, 0.666, 0.0535], ["Ga", 0.8337, 0.0006, 0.0546], ["Ga", 0.6675, 0.167, 0.0544], ["Ga", 0.8324, 0.5003, 0.0549], ["Ga", 0.0005, 0.8316, 0.0536], ["Ga", 0.0, 0.3323, 0.0551], ["N", 0.0, 0.5, 0.0678], ["N", 0.1667, 0.8333, 0.0678], ["N", 0.0, 0.0, 0.0678], ["N", 0.1667, 0.3333, 0.0678], ["N", 0.3333, 0.6667, 0.0678], ["N", 0.3333, 0.1667, 0.0678], ["N", 0.5, 0.5, 0.0678], ["N", 0.6667, 0.8333, 0.0678], ["N", 0.5, 0.0, 0.0678], ["N", 0.6667, 0.3333, 0.0678], ["N", 0.8333, 0.6667, 0.0678], ["N", 0.8333, 0.1667, 0.0678], ["Ga", 0.0, 0.5, 0.1088], ["Ga", 0.1667, 0.8333, 0.1088], ["Ga", 0.0, 0.0, 0.1088], ["Ga", 0.1667, 0.3333, 0.1088], ["Ga", 0.3333, 0.6667, 0.1088], ["Ga", 0.3333, 0.1667, 0.1088], ["Ga", 0.5, 0.5, 0.1088], ["Ga", 0.6667, 0.8333, 0.1088], ["Ga", 0.5, 0.0, 0.1088], ["Ga", 0.6667, 0.3333, 0.1088], ["Ga", 0.8333, 0.6667, 0.1088], ["Ga", 0.8333, 0.1667, 0.1088], ["N", 0.1667, 0.6667, 0.1222], ["N", 0.3333, 1.0, 0.1222], ["N", 0.1667, 0.1667, 0.1222], ["N", 0.3333, 0.5, 0.1222], ["N", 0.5, 0.8333, 0.1222], ["N", 0.5, 0.3333, 0.1222], ["N", 0.6667, 0.6667, 0.1222], ["N", 0.8333, 1.0, 0.1222], ["N", 0.6667, 0.1667, 0.1222], ["N", 0.8333, 0.5, 0.1222], ["N", 0.0, 0.8333, 0.1222], ["N", 1.0, 0.3333, 0.1222], ["Ga", 0.1667, 0.6667, 0.1632], ["Ga", 0.3333, 1.0, 0.1632], ["Ga", 0.1667, 0.1667, 0.1632], ["Ga", 0.3333, 0.5, 0.1632], ["Ga", 0.5, 0.8333, 0.1632], ["Ga", 0.5, 0.3333, 0.1632], ["Ga", 0.6667, 0.6667, 0.1632], ["Ga", 0.8333, 1.0, 0.1632], ["Ga", 0.6667, 0.1667, 0.1632], ["Ga", 0.8333, 0.5, 0.1632], ["Ga", 0.0, 0.8333, 0.1632], ["Ga", 1.0, 0.3333, 0.1632], ["N", 0.0, 0.5, 0.1766], ["N", 0.1667, 0.8333, 0.1766], ["N", 0.0, 0.0, 0.1766], ["N", 0.1667, 0.3333, 0.1766], ["N", 0.3333, 0.6667, 0.1766], ["N", 0.3333, 0.1667, 0.1766], ["N", 0.5, 0.5, 0.1766], ["N", 0.6667, 0.8333, 0.1766], ["N", 0.5, 0.0, 0.1766], ["N", 0.6667, 0.3333, 0.1766], ["N", 0.8333, 0.6667, 0.1766], ["N", 0.8333, 0.1667, 0.1766], ["Ga", 0.0, 0.5, 0.2176], ["Ga", 0.1667, 0.8333, 0.2176], ["Ga", 0.0, 0.0, 0.2176], ["Ga", 0.1667, 0.3333, 0.2176], ["Ga", 0.3333, 0.6667, 0.2176], ["Ga", 0.3333, 0.1667, 0.2176], ["Ga", 0.5, 0.5, 0.2176], ["Ga", 0.6667, 0.8333, 0.2176], ["Ga", 0.5, 0.0, 0.2176], ["Ga", 0.6667, 0.3333, 0.2176], ["Ga", 0.8333, 0.6667, 0.2176], ["Ga", 0.8333, 0.1667, 0.2176], ["N", 0.1667, 0.6667, 0.231], ["N", 0.3333, 1.0, 0.231], ["N", 0.1667, 0.1667, 0.231], ["N", 0.3333, 0.5, 0.231], ["N", 0.5, 0.8333, 0.231], ["N", 0.5, 0.3333, 0.231], ["N", 0.6667, 0.6667, 0.231], ["N", 0.8333, 1.0, 0.231], ["N", 0.6667, 0.1667, 0.231], ["N", 0.8333, 0.5, 0.231], ["N", 0.0, 0.8333, 0.231], ["N", 1.0, 0.3333, 0.231], ["H", 0.3333, 1.0, 0.2523], ["H", 0.1667, 0.1667, 0.2523], ["H", 0.3333, 0.5, 0.2523], ["H", 0.5, 0.8333, 0.2523], ["H", 0.6667, 0.6667, 0.2523], ["H", 0.6667, 0.1667, 0.2523], ["H", 0.8333, 0.5, 0.2523], ["H", 0.0, 0.8333, 0.2523], ["H", 1.0, 0.3333, 0.2523], ["Ge", 0.9886, 0.0762, 0.703], ["O", 0.9642, 0.0388, 0.8188], ["Ge", 0.8036, 0.6451, 0.8195], ["O", 0.4193, 0.2467, 0.8722], ["Ge", 0.2013, 0.779, 0.6989], ["O", 0.2258, 0.4744, 0.758], ["O", 0.9297, 0.2171, 0.6585], ["Ge", 0.8383, 0.1652, 0.7477], ["O", 0.993, 0.9884, 0.9638], ["O", 0.4295, 0.4223, 0.677], ["O", 0.2521, 0.3081, 0.7233], ["O", 0.694, 0.6864, 0.7205], ["Sc", 0.7291, 0.5663, 0.7533], ["Ge", 0.8619, 0.0098, 0.9503], ["Sc", 0.494, 0.3754, 0.8002], ["Ge", 0.3885, 0.2718, 0.7314], ["Ge", 0.3058, 0.8272, 0.8393], ["O", 0.6951, 0.8315, 0.8121], ["Ge", 0.0261, 0.542, 0.8353], ["O", 0.6225, 0.5542, 0.8221], ["O", 0.0551, 0.6403, 0.6816], ["O", 0.6544, 0.0574, 0.9055], ["O", 0.626, 0.7785, 0.9024], ["O", 0.6118, 0.1118, 0.671], ["O", 0.2798, 0.3431, 0.9114], ["O", 0.1853, 0.0516, 0.8887], ["O", 0.5519, 0.5545, 0.6268], ["O", 0.8834, 0.0264, 0.9141], ["O", 0.7745, 0.2185, 0.8099], ["O", 0.8485, 0.9338, 0.6863], ["O", 0.8629, 0.42, 0.9186], ["O", 0.4142, 0.7623, 0.8311], ["Ge", 0.1916, 0.9836, 0.7392], ["O", 0.3602, 0.4549, 0.815], ["Ge", 0.2193, 0.2914, 0.8222], ["O", 0.6456, 0.36, 0.628], ["O", 0.6701, 0.8505, 0.6236], ["O", 0.6644, 0.1408, 0.7546], ["Ge", 0.3208, 0.0596, 0.7921], ["O", 0.3012, 0.9078, 0.6737], ["Ge", 0.692, 0.5273, 0.638], ["O", 0.6116, 0.6913, 0.6737], ["O", 0.5504, 0.0193, 0.9629], ["Ge", 0.3546, 0.0693, 0.8839], ["O", 0.0377, 0.0157, 0.7329], ["O", 0.849, 0.7209, 0.7845], ["O", 0.1058, 0.8266, 0.7213], ["O", 0.6683, 0.3417, 0.9631], ["O", 0.8674, 0.5362, 0.8289], ["O", 0.3175, 0.7631, 0.7207], ["Sc", 0.941, 0.9464, 0.7785], ["Ge", 0.5306, 0.7229, 0.6424], ["O", 0.3853, 0.9494, 0.8672], ["Ge", 0.2945, 0.4263, 0.6958], ["O", 0.3292, 0.2079, 0.9615], ["O", 0.1791, 0.4596, 0.6781], ["O", 0.1618, 0.3078, 0.6273], ["Ge", 0.0736, 0.379, 0.6483], ["Ge", 0.5109, 0.0033, 0.9281], ["O", 0.2973, 0.1896, 0.8162], ["O", 0.0011, 0.0051, 0.6256], ["O", 0.8359, 0.6346, 0.9596], ["O", 0.6935, 0.8562, 0.9608], ["Ge", 0.8819, 0.5315, 0.6923], ["Ge", 0.8218, 0.4762, 0.9491], ["O", 0.5086, 0.831, 0.6685], ["O", 0.4216, 0.5788, 0.7159], ["O", 0.5233, 0.5393, 0.7696], ["Ge", 0.0866, 0.4228, 0.7803], ["O", 0.1274, 0.1552, 0.6776], ["Ge", 0.8259, 0.902, 0.8367], ["O", 0.4388, 0.9641, 0.6231], ["Ge", 0.1461, 0.1404, 0.6411], ["Ge", 0.258, 0.2338, 0.8828], ["O", 0.8433, 0.039, 0.7674], ["Ge", 0.3152, 0.3433, 0.9475], ["Sc", 0.4657, 0.8943, 0.7454], ["O", 0.4538, 0.7374, 0.7708], ["O", 0.4205, 0.0846, 0.9178], ["Sc", 0.0099, 0.3849, 0.9336], ["O", 0.9216, 0.1832, 0.7154], ["O", 0.5051, 0.1693, 0.8032], ["O", 0.3651, 0.6434, 0.6268], ["O", 0.3002, 0.1574, 0.628], ["O", 0.8412, 0.3758, 0.6767], ["O", 0.1955, 0.8088, 0.9598], ["O", 0.1464, 0.9988, 0.7754], ["Ge", 0.6837, 0.828, 0.7007], ["O", 0.6284, 0.9109, 0.723], ["O", 0.7265, 0.5381, 0.6757], ["Sc", 0.9058, 0.2032, 0.833], ["O", 0.1462, 0.6923, 0.853], ["O", 0.1026, 0.5573, 0.8013], ["O", 0.8688, 0.1662, 0.9614], ["O", 0.8684, 0.776, 0.8463], ["O", 0.0503, 0.4916, 0.6272], ["O", 0.1631, 0.2681, 0.8575], ["Sc", 0.5273, 0.7069, 0.9381], ["Ge", 0.7723, 0.2259, 0.6556], ["O", 0.1689, 0.3488, 0.9616], ["O", 0.4721, 0.505, 0.9575], ["O", 0.9733, 0.476, 0.9664], ["O", 0.6842, 0.4029, 0.7795], ["O", 0.5595, 0.4096, 0.7231], ["O", 0.0775, 0.2886, 0.8035], ["O", 0.9321, 0.3397, 0.7612], ["O", 0.9873, 0.3851, 0.8507], ["O", 0.412, 0.8176, 0.922], ["O", 0.3819, 0.2457, 0.767], ["Ge", 0.5845, 0.5406, 0.6966], ["O", 0.2594, 0.9143, 0.8151], ["Ge", 0.6687, 0.2375, 0.7858], ["Ge", 0.7256, 0.9546, 0.8952], ["Ge", 0.255, 0.7125, 0.9421], ["O", 0.1638, 0.5658, 0.9221], ["O", 0.7738, 0.2264, 0.6191], ["O", 0.3597, 0.6717, 0.9648], ["Sc", 0.5034, 0.6749, 0.8107], ["Ge", 0.4054, 0.5808, 0.753], ["O", 0.3217, 0.1083, 0.7161], ["Ge", 0.464, 0.956, 0.6584], ["O", 0.8505, 0.5415, 0.7269], ["O", 0.8477, 0.6591, 0.6247], ["O", 0.3454, 0.9787, 0.76], ["O", 0.7922, 0.0072, 0.8607]]}, "structure_after_r2scan": {"lattice_angstrom": [[9.567, 5.524, 0.0], [-9.567, 5.524, 0.0], [0.0, 0.0, 47.75]], "sites_fractional": [["Ga", 0.0006, 0.4956, 0.5893], ["Ga", 0.1673, 0.8342, 0.5817], ["Ga", 0.9983, 0.0016, 0.5876], ["Ga", 0.165, 0.3318, 0.5868], ["Ga", 0.3377, 0.6666, 0.5895], ["Ga", 0.3319, 0.1685, 0.59], ["Ga", 0.5045, 0.5023, 0.5884], ["Ga", 0.6676, 0.835, 0.5862], ["Ga", 0.4952, 0.9976, 0.5857], ["Ga", 0.6736, 0.326, 0.5914], ["Ga", 0.8355, 0.6663, 0.5865], ["Ga", 0.8244, 0.1685, 0.5861], ["N", 0.1692, 0.6664, 0.5754], ["N", 0.329, 0.0034, 0.5733], ["N", 0.1667, 0.1672, 0.574], ["N", 0.3341, 0.4984, 0.5753], ["N", 0.4972, 0.8313, 0.5735], ["N", 0.5031, 0.3322, 0.5765], ["N", 0.6697, 0.669, 0.5732], ["N", 0.834, 0.0047, 0.5743], ["N", 0.6561, 0.1601, 0.5715], ["N", 0.8356, 0.4963, 0.575], ["N", 0.0001, 0.8349, 0.5739], ["N", 0.9996, 0.3314, 0.5739], ["Ga", 0.1672, 0.6649, 0.5334], ["Ga", 0.3343, 0.0026, 0.5326], ["Ga", 0.1674, 0.167, 0.5335], ["Ga", 0.334, 0.4998, 0.5339], ["Ga", 0.4995, 0.8331, 0.5332], ["Ga", 0.501, 0.3328, 0.5349], ["Ga", 0.6666, 0.6667, 0.533], ["Ga", 0.8334, 0.0012, 0.5333], ["Ga", 0.6652, 0.1667, 0.5322], ["Ga", 0.8329, 0.4979, 0.5341], ["Ga", 0.9987, 0.8336, 0.5326], ["Ga", 0.0001, 0.3331, 0.5333], ["N", 0.0, 0.5, 0.5198], ["N", 0.1667, 0.8333, 0.5198], ["N", 0.0, 0.0, 0.5198], ["N", 0.1667, 0.3333, 0.5198], ["N", 0.3333, 0.6667, 0.5198], ["N", 0.3333, 0.1667, 0.5198], ["N", 0.5, 0.5, 0.5198], ["N", 0.6667, 0.8333, 0.5198], ["N", 0.5, 0.0, 0.5198], ["N", 0.6667, 0.3333, 0.5198], ["N", 0.8333, 0.6667, 0.5198], ["N", 0.8333, 0.1667, 0.5198], ["Ga", 0.0, 0.5, 0.4788], ["Ga", 0.1667, 0.8333, 0.4788], ["Ga", 0.0, 0.0, 0.4788], ["Ga", 0.1667, 0.3333, 0.4788], ["Ga", 0.3333, 0.6667, 0.4788], ["Ga", 0.3333, 0.1667, 0.4788], ["Ga", 0.5, 0.5, 0.4788], ["Ga", 0.6667, 0.8333, 0.4788], ["Ga", 0.5, 0.0, 0.4788], ["Ga", 0.6667, 0.3333, 0.4788], ["Ga", 0.8333, 0.6667, 0.4788], ["Ga", 0.8333, 0.1667, 0.4788], ["N", 0.1667, 0.6667, 0.4654], ["N", 0.3333, 1.0, 0.4654], ["N", 0.1667, 0.1667, 0.4654], ["N", 0.3333, 0.5, 0.4654], ["N", 0.5, 0.8333, 0.4654], ["N", 0.5, 0.3333, 0.4654], ["N", 0.6667, 0.6667, 0.4654], ["N", 0.8333, 1.0, 0.4654], ["N", 0.6667, 0.1667, 0.4654], ["N", 0.8333, 0.5, 0.4654], ["N", 0.0, 0.8333, 0.4654], ["N", 1.0, 0.3333, 0.4654], ["Ga", 0.1667, 0.6667, 0.4244], ["Ga", 0.3333, 1.0, 0.4244], ["Ga", 0.1667, 0.1667, 0.4244], ["Ga", 0.3333, 0.5, 0.4244], ["Ga", 0.5, 0.8333, 0.4244], ["Ga", 0.5, 0.3333, 0.4244], ["Ga", 0.6667, 0.6667, 0.4244], ["Ga", 0.8333, 1.0, 0.4244], ["Ga", 0.6667, 0.1667, 0.4244], ["Ga", 0.8333, 0.5, 0.4244], ["Ga", 0.0, 0.8333, 0.4244], ["Ga", 1.0, 0.3333, 0.4244], ["N", 0.0, 0.5, 0.411], ["N", 0.1667, 0.8333, 0.411], ["N", 0.0, 0.0, 0.411], ["N", 0.1667, 0.3333, 0.411], ["N", 0.3333, 0.6667, 0.411], ["N", 0.3333, 0.1667, 0.411], ["N", 0.5, 0.5, 0.411], ["N", 0.6667, 0.8333, 0.411], ["N", 0.5, 0.0, 0.411], ["N", 0.6667, 0.3333, 0.411], ["N", 0.8333, 0.6667, 0.411], ["N", 0.8333, 0.1667, 0.411], ["Ga", 0.0, 0.5, 0.37], ["Ga", 0.1667, 0.8333, 0.37], ["Ga", 0.0, 0.0, 0.37], ["Ga", 0.1667, 0.3333, 0.37], ["Ga", 0.3333, 0.6667, 0.37], ["Ga", 0.3333, 0.1667, 0.37], ["Ga", 0.5, 0.5, 0.37], ["Ga", 0.6667, 0.8333, 0.37], ["Ga", 0.5, 0.0, 0.37], ["Ga", 0.6667, 0.3333, 0.37], ["Ga", 0.8333, 0.6667, 0.37], ["Ga", 0.8333, 0.1667, 0.37], ["N", 0.1667, 0.6667, 0.3566], ["N", 0.3333, 1.0, 0.3566], ["N", 0.1667, 0.1667, 0.3566], ["N", 0.3333, 0.5, 0.3566], ["N", 0.5, 0.8333, 0.3566], ["N", 0.5, 0.3333, 0.3566], ["N", 0.6667, 0.6667, 0.3566], ["N", 0.8333, 1.0, 0.3566], ["N", 0.6667, 0.1667, 0.3566], ["N", 0.8333, 0.5, 0.3566], ["N", 0.0, 0.8333, 0.3566], ["N", 1.0, 0.3333, 0.3566], ["H", 0.3333, 1.0, 0.3353], ["H", 0.1667, 0.1667, 0.3353], ["H", 0.3333, 0.5, 0.3353], ["H", 0.5, 0.8333, 0.3353], ["H", 0.6667, 0.6667, 0.3353], ["H", 0.6667, 0.1667, 0.3353], ["H", 0.8333, 0.5, 0.3353], ["H", 0.0, 0.8333, 0.3353], ["H", 1.0, 0.3333, 0.3353], ["Ga", 0.9981, 0.4993, 0.0041], ["Ga", 0.1698, 0.8297, 0.9978], ["Ga", 0.0029, 0.9986, 0.0013], ["Ga", 0.1628, 0.3331, 0.0012], ["Ga", 0.3361, 0.6658, 0.0031], ["Ga", 0.3323, 0.1719, 0.9987], ["Ga", 0.4993, 0.5002, 0.9981], ["Ga", 0.6691, 0.838, 0.001], ["Ga", 0.5027, 0.0038, 0.9997], ["Ga", 0.6654, 0.3334, 0.0008], ["Ga", 0.8355, 0.6638, 0.9976], ["Ga", 0.8348, 0.1701, 0.0005], ["N", 0.1689, 0.6666, 0.0142], ["N", 0.3331, 0.0029, 0.0114], ["N", 0.1659, 0.1675, 0.0139], ["N", 0.3348, 0.4976, 0.0139], ["N", 0.5028, 0.8368, 0.014], ["N", 0.4991, 0.3362, 0.0131], ["N", 0.6674, 0.6672, 0.0112], ["N", 0.8348, 0.0017, 0.014], ["N", 0.6686, 0.1683, 0.0139], ["N", 0.8313, 0.501, 0.015], ["N", 0.0029, 0.8295, 0.0122], ["N", 0.9997, 0.3326, 0.015], ["Ga", 0.167, 0.6675, 0.0549], ["Ga", 0.333, 0.0006, 0.0533], ["Ga", 0.1669, 0.1669, 0.0544], ["Ga", 0.3339, 0.4991, 0.0546], ["Ga", 0.5011, 0.8348, 0.0547], ["Ga", 0.4996, 0.3339, 0.054], ["Ga", 0.6668, 0.666, 0.0534], ["Ga", 0.8336, 0.0006, 0.0546], ["Ga", 0.6672, 0.1671, 0.0544], ["Ga", 0.8322, 0.5003, 0.0549], ["Ga", 0.0003, 0.8318, 0.0536], ["Ga", 0.9999, 0.3326, 0.0552], ["N", 0.0, 0.5, 0.0678], ["N", 0.1667, 0.8333, 0.0678], ["N", 0.0, 0.0, 0.0678], ["N", 0.1667, 0.3333, 0.0678], ["N", 0.3333, 0.6667, 0.0678], ["N", 0.3333, 0.1667, 0.0678], ["N", 0.5, 0.5, 0.0678], ["N", 0.6667, 0.8333, 0.0678], ["N", 0.5, 0.0, 0.0678], ["N", 0.6667, 0.3333, 0.0678], ["N", 0.8333, 0.6667, 0.0678], ["N", 0.8333, 0.1667, 0.0678], ["Ga", 0.0, 0.5, 0.1088], ["Ga", 0.1667, 0.8333, 0.1088], ["Ga", 0.0, 0.0, 0.1088], ["Ga", 0.1667, 0.3333, 0.1088], ["Ga", 0.3333, 0.6667, 0.1088], ["Ga", 0.3333, 0.1667, 0.1088], ["Ga", 0.5, 0.5, 0.1088], ["Ga", 0.6667, 0.8333, 0.1088], ["Ga", 0.5, 0.0, 0.1088], ["Ga", 0.6667, 0.3333, 0.1088], ["Ga", 0.8333, 0.6667, 0.1088], ["Ga", 0.8333, 0.1667, 0.1088], ["N", 0.1667, 0.6667, 0.1222], ["N", 0.3333, 1.0, 0.1222], ["N", 0.1667, 0.1667, 0.1222], ["N", 0.3333, 0.5, 0.1222], ["N", 0.5, 0.8333, 0.1222], ["N", 0.5, 0.3333, 0.1222], ["N", 0.6667, 0.6667, 0.1222], ["N", 0.8333, 1.0, 0.1222], ["N", 0.6667, 0.1667, 0.1222], ["N", 0.8333, 0.5, 0.1222], ["N", 0.0, 0.8333, 0.1222], ["N", 1.0, 0.3333, 0.1222], ["Ga", 0.1667, 0.6667, 0.1632], ["Ga", 0.3333, 1.0, 0.1632], ["Ga", 0.1667, 0.1667, 0.1632], ["Ga", 0.3333, 0.5, 0.1632], ["Ga", 0.5, 0.8333, 0.1632], ["Ga", 0.5, 0.3333, 0.1632], ["Ga", 0.6667, 0.6667, 0.1632], ["Ga", 0.8333, 1.0, 0.1632], ["Ga", 0.6667, 0.1667, 0.1632], ["Ga", 0.8333, 0.5, 0.1632], ["Ga", 0.0, 0.8333, 0.1632], ["Ga", 1.0, 0.3333, 0.1632], ["N", 0.0, 0.5, 0.1766], ["N", 0.1667, 0.8333, 0.1766], ["N", 0.0, 0.0, 0.1766], ["N", 0.1667, 0.3333, 0.1766], ["N", 0.3333, 0.6667, 0.1766], ["N", 0.3333, 0.1667, 0.1766], ["N", 0.5, 0.5, 0.1766], ["N", 0.6667, 0.8333, 0.1766], ["N", 0.5, 0.0, 0.1766], ["N", 0.6667, 0.3333, 0.1766], ["N", 0.8333, 0.6667, 0.1766], ["N", 0.8333, 0.1667, 0.1766], ["Ga", 0.0, 0.5, 0.2176], ["Ga", 0.1667, 0.8333, 0.2176], ["Ga", 0.0, 0.0, 0.2176], ["Ga", 0.1667, 0.3333, 0.2176], ["Ga", 0.3333, 0.6667, 0.2176], ["Ga", 0.3333, 0.1667, 0.2176], ["Ga", 0.5, 0.5, 0.2176], ["Ga", 0.6667, 0.8333, 0.2176], ["Ga", 0.5, 0.0, 0.2176], ["Ga", 0.6667, 0.3333, 0.2176], ["Ga", 0.8333, 0.6667, 0.2176], ["Ga", 0.8333, 0.1667, 0.2176], ["N", 0.1667, 0.6667, 0.231], ["N", 0.3333, 1.0, 0.231], ["N", 0.1667, 0.1667, 0.231], ["N", 0.3333, 0.5, 0.231], ["N", 0.5, 0.8333, 0.231], ["N", 0.5, 0.3333, 0.231], ["N", 0.6667, 0.6667, 0.231], ["N", 0.8333, 1.0, 0.231], ["N", 0.6667, 0.1667, 0.231], ["N", 0.8333, 0.5, 0.231], ["N", 0.0, 0.8333, 0.231], ["N", 1.0, 0.3333, 0.231], ["H", 0.3333, 1.0, 0.2523], ["H", 0.1667, 0.1667, 0.2523], ["H", 0.3333, 0.5, 0.2523], ["H", 0.5, 0.8333, 0.2523], ["H", 0.6667, 0.6667, 0.2523], ["H", 0.6667, 0.1667, 0.2523], ["H", 0.8333, 0.5, 0.2523], ["H", 0.0, 0.8333, 0.2523], ["H", 1.0, 0.3333, 0.2523], ["Ge", 0.9887, 0.0932, 0.7034], ["O", 0.9499, 0.0441, 0.8181], ["Ge", 0.7892, 0.6524, 0.8188], ["O", 0.4039, 0.243, 0.8728], ["Ge", 0.1987, 0.8115, 0.6968], ["O", 0.213, 0.4881, 0.7574], ["O", 0.9024, 0.2327, 0.6579], ["Ge", 0.8247, 0.1695, 0.7466], ["O", 0.9886, 0.9887, 0.9633], ["O", 0.4202, 0.4434, 0.676], ["O", 0.2408, 0.3227, 0.7216], ["O", 0.6822, 0.7029, 0.7206], ["Sc", 0.7163, 0.5797, 0.7527], ["Ge", 0.8576, 0.0119, 0.9504], ["Sc", 0.4789, 0.3827, 0.799], ["Ge", 0.3796, 0.2915, 0.7305], ["Ge", 0.2871, 0.824, 0.8401], ["O", 0.6736, 0.8422, 0.814], ["Ge", 0.0066, 0.5439, 0.8345], ["O", 0.6084, 0.5628, 0.821], ["O", 0.0505, 0.6751, 0.6798], ["O", 0.6438, 0.0625, 0.9052], ["O", 0.6237, 0.7867, 0.9023], ["O", 0.6021, 0.1553, 0.6699], ["O", 0.2664, 0.3413, 0.9116], ["O", 0.168, 0.0506, 0.8892], ["O", 0.5474, 0.5479, 0.626], ["O", 0.8775, 0.036, 0.9142], ["O", 0.7596, 0.2249, 0.8088], ["O", 0.852, 0.944, 0.6876], ["O", 0.8617, 0.4191, 0.9185], ["O", 0.3904, 0.7554, 0.8311], ["Ge", 0.1918, 0.0041, 0.7401], ["O", 0.3452, 0.4587, 0.8147], ["Ge", 0.2052, 0.2955, 0.822], ["O", 0.6593, 0.367, 0.6312], ["O", 0.6707, 0.8631, 0.6236], ["O", 0.6524, 0.1501, 0.7538], ["Ge", 0.3085, 0.0628, 0.7939], ["O", 0.2909, 0.9393, 0.6708], ["Ge", 0.6895, 0.5358, 0.6382], ["O", 0.5968, 0.7175, 0.6743], ["O", 0.5439, 0.0217, 0.9627], ["Ge", 0.3367, 0.0655, 0.8848], ["O", 0.0402, 0.0396, 0.734], ["O", 0.8354, 0.7334, 0.7844], ["O", 0.1045, 0.8499, 0.7214], ["O", 0.6665, 0.3413, 0.963], ["O", 0.8491, 0.5396, 0.8276], ["O", 0.3212, 0.7985, 0.7172], ["Sc", 0.935, 0.9589, 0.7778], ["Ge", 0.5256, 0.7643, 0.6439], ["O", 0.3656, 0.9438, 0.8683], ["Ge", 0.2836, 0.4434, 0.6948], ["O", 0.3248, 0.2098, 0.9614], ["O", 0.1624, 0.4681, 0.6774], ["O", 0.1456, 0.3082, 0.6274], ["Ge", 0.0568, 0.3822, 0.648], ["Ge", 0.501, 0.0044, 0.9282], ["O", 0.285, 0.1951, 0.8162], ["O", 0.003, 0.0069, 0.6258], ["O", 0.8328, 0.6337, 0.9594], ["O", 0.6888, 0.8578, 0.9605], ["Ge", 0.8804, 0.5639, 0.6919], ["Ge", 0.8197, 0.4756, 0.9488], ["O", 0.5086, 0.8764, 0.6678], ["O", 0.4071, 0.5951, 0.7154], ["O", 0.5116, 0.5583, 0.7695], ["Ge", 0.0731, 0.4287, 0.7797], ["O", 0.1204, 0.1702, 0.677], ["Ge", 0.8122, 0.9085, 0.8364], ["O", 0.4482, 0.9992, 0.6219], ["Ge", 0.1436, 0.1483, 0.641], ["Ge", 0.2433, 0.2327, 0.8827], ["O", 0.8293, 0.0434, 0.7666], ["Ge", 0.3098, 0.3446, 0.9474], ["Sc", 0.462, 0.915, 0.7443], ["O", 0.4418, 0.7544, 0.7695], ["O", 0.4043, 0.0803, 0.9185], ["Sc", 0.0084, 0.384, 0.9339], ["O", 0.9166, 0.1959, 0.7151], ["O", 0.4933, 0.1818, 0.8024], ["O", 0.3664, 0.6629, 0.6275], ["O", 0.3014, 0.1725, 0.6283], ["O", 0.8461, 0.4112, 0.676], ["O", 0.1887, 0.8061, 0.9598], ["O", 0.1388, 0.0068, 0.7764], ["Ge", 0.6858, 0.8495, 0.7018], ["O", 0.632, 0.9391, 0.7225], ["O", 0.7195, 0.5642, 0.6757], ["Sc", 0.8892, 0.2066, 0.8318], ["O", 0.1236, 0.6931, 0.8528], ["O", 0.0842, 0.5609, 0.8008], ["O", 0.8656, 0.168, 0.9618], ["O", 0.8542, 0.7821, 0.8457], ["O", 0.0524, 0.5037, 0.6261], ["O", 0.1512, 0.2712, 0.8575], ["Sc", 0.5233, 0.709, 0.9376], ["Ge", 0.7581, 0.2698, 0.6524], ["O", 0.1646, 0.3503, 0.962], ["O", 0.4679, 0.5065, 0.9569], ["O", 0.9706, 0.4757, 0.9664], ["O", 0.6704, 0.4122, 0.778], ["O", 0.5495, 0.4304, 0.7221], ["O", 0.0649, 0.2937, 0.8028], ["O", 0.9186, 0.3434, 0.7607], ["O", 0.9694, 0.3872, 0.8497], ["O", 0.4069, 0.819, 0.9218], ["O", 0.3662, 0.2671, 0.7661], ["Ge", 0.5732, 0.5616, 0.6956], ["O", 0.2485, 0.9176, 0.816], ["Ge", 0.6565, 0.248, 0.7847], ["Ge", 0.7194, 0.9633, 0.8953], ["Ge", 0.2511, 0.7123, 0.9422], ["O", 0.1639, 0.5647, 0.9223], ["O", 0.7813, 0.2534, 0.6158], ["O", 0.359, 0.6757, 0.9648], ["Sc", 0.4886, 0.6794, 0.8097], ["Ge", 0.3924, 0.5962, 0.7524], ["O", 0.3205, 0.1267, 0.7163], ["Ge", 0.46, 0.9981, 0.6576], ["O", 0.8464, 0.5686, 0.7265], ["O", 0.8462, 0.6636, 0.6246], ["O", 0.3408, 0.996, 0.7607], ["O", 0.7867, 0.0172, 0.861]]}, "definitions": "The barrier for holes is the channel's valence edge less the insulator's, and that for electrons is the insulator's conduction edge less the channel's. By our own rule, the glass's valence edge passes over one filled level for every 20 anions, which in oxides usually puts it 0.2 to 0.7 eV under the highest, and with nitrogen can put it further. Its conduction edge passes over up to as many empty levels that are spread over fewer than ten atoms.", "run_times": ["r²SCAN and HSE06 on the channel's crystal (4 atoms): 11 s on 16 vCPUs (Intel Xeon).", "melt, quench and vibrations of the glass with PET-MAD, 6 runs (116 atoms): 2,376 to 3,223 s each on 4 vCPUs (AMD EPYC).", "r²SCAN relaxation of the glass in the DFT code, 6 runs (116 atoms): 226 to 711 s each on 16 vCPUs (AMD EPYC, Intel Xeon).", "levels of the glass in the DFT code, once with HSE06 and twice with dielectric-dependent PBE0, 6 runs (116 atoms): 438 to 780 s each on 16 vCPUs (AMD EPYC).", "melt and quench of the insulator on the channel with PET-MAD, 10 runs (293 atoms): 1,274 to 1,779 s each on 16 vCPUs (AMD EPYC).", "r²SCAN relaxation of the stack in the DFT code, 10 runs (383 atoms): 318 to 1,146 s each on 16 vCPUs (AMD EPYC)."]}